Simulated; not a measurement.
{"series": "Atoms on a site of S, beside a vacancy on a site of S in the same plane of atoms, in monolayer GaS", "what_changes": "what is put in", "about": "These values are gathered from the members' own records, and the series may have further members that aren't given here. A pair of members is compared in the methods that have both. The methods disagree on it if two put it in opposite orders, each by more than any stated margin, and it's otherwise too close to tell if one is within that margin. Signs are counted likewise. A percentage is null where the mean size is within the margin. Agreement between methods doesn't show that they're right.", "quantities": [{"quantity": "the neutral defect's formation energy, with every element from its own phase, in eV", "methods_and_checks": ["Plane-wave DFT, of single defects or pairs in free-standing monolayers, in cells of 72 to 252 sites at Γ, with no spin–orbit coupling. Each charge's lowest shape and spin was searched for, and charged cells are corrected to a lone defect. HSE06, r²SCAN+rVV10 and rev-vdW-DF2 are relaxed on their own lattices. The screened hybrid, whose exact exchange follows the sheet's screening, is a single point on HSE06's structure. X_Y is X on a site of Y, v a vacancy, ad an adatom and i an interstitial. The levels missed their lab check, by about 15% of the gap against 12 that were measured on substrates, and ordered those no better than chance. HSE06's type of doping was right in 24 of 26 cases. No formation energy was checked against a measurement."], "members": [{"member": "v_S–v_S", "HSE06": 5.96, "r²SCAN+rVV10": 6.0, "rev-vdW-DF2": 5.2}, {"member": "O_S–v_S", "HSE06": 1.92, "r²SCAN+rVV10": 1.68, "rev-vdW-DF2": 1.24}, {"member": "Ga_S–v_S", "HSE06": 6.14, "r²SCAN+rVV10": 6.17, "rev-vdW-DF2": 5.46}], "agreement": {"margin": 0.1, "all methods": {"on_each_member's_sign": {"agree": 3, "disagree": 0}, "on_each_pair's_order": {"agree": 3, "disagree": 0}}, "r²SCAN+rVV10 against HSE06": {"on_each_member's_sign": {"agree": 3, "disagree": 0}, "on_each_pair's_order": {"agree": 3, "disagree": 0}, "mean_difference": -0.0567, "mean_absolute_difference_as_percent_of_the_mean_size": 2.2, "mean_absolute_difference_in_changes_between_members_as_percent_of_their_mean_size": 6.6}, "rev-vdW-DF2 against HSE06": {"on_each_member's_sign": {"agree": 3, "disagree": 0}, "on_each_pair's_order": {"agree": 3, "disagree": 0}, "mean_difference": -0.707, "mean_absolute_difference_as_percent_of_the_mean_size": 15.1, "mean_absolute_difference_in_changes_between_members_as_percent_of_their_mean_size": 1.9}}}, {"quantity": "the (+1/0) level, in eV above the middle of each method's own gap", "methods_and_checks": ["Plane-wave DFT, of single defects or pairs in free-standing monolayers, in cells of 72 to 252 sites at Γ, with no spin–orbit coupling. Each charge's lowest shape and spin was searched for, and charged cells are corrected to a lone defect. HSE06, r²SCAN+rVV10 and rev-vdW-DF2 are relaxed on their own lattices. The screened hybrid, whose exact exchange follows the sheet's screening, is a single point on HSE06's structure. X_Y is X on a site of Y, v a vacancy, ad an adatom and i an interstitial. The levels missed their lab check, by about 15% of the gap against 12 that were measured on substrates, and ordered those no better than chance. HSE06's type of doping was right in 24 of 26 cases. No formation energy was checked against a measurement."], "members": [{"member": "v_S–v_S", "note": "HSE06's gap is 3.24 eV.", "HSE06": -0.99, "screened hybrid": -0.99, "r²SCAN+rVV10": -1.09, "rev-vdW-DF2": -1.04}, {"member": "O_S–v_S", "note": "HSE06's gap is 3.24 eV.", "HSE06": -1.07, "screened hybrid": -1.06, "r²SCAN+rVV10": -1.19, "rev-vdW-DF2": -1.12}, {"member": "Ga_S–v_S", "note": "HSE06's gap is 3.24 eV.", "HSE06": -0.73, "screened hybrid": -0.84, "r²SCAN+rVV10": -0.83, "rev-vdW-DF2": -0.67}], "agreement": {"margin": 0.1, "all methods": {"on_each_member's_sign": {"agree": 3, "disagree": 0}, "on_each_pair's_order": {"agree": 2, "disagree": 0, "too_close_to_tell": 1}}, "screened hybrid against HSE06": {"on_each_member's_sign": {"agree": 3, "disagree": 0}, "on_each_pair's_order": {"agree": 2, "disagree": 0, "too_close_to_tell": 1}, "mean_difference": -0.0333, "mean_absolute_difference_as_percent_of_the_mean_size": 4.3, "mean_absolute_difference_in_changes_between_members_as_percent_of_their_mean_size": 35.3}, "r²SCAN+rVV10 against HSE06": {"on_each_member's_sign": {"agree": 3, "disagree": 0}, "on_each_pair's_order": {"agree": 2, "disagree": 0, "too_close_to_tell": 1}, "mean_difference": -0.107, "mean_absolute_difference_as_percent_of_the_mean_size": 11.5, "mean_absolute_difference_in_changes_between_members_as_percent_of_their_mean_size": 5.9}, "rev-vdW-DF2 against HSE06": {"on_each_member's_sign": {"agree": 3, "disagree": 0}, "on_each_pair's_order": {"agree": 2, "disagree": 0, "too_close_to_tell": 1}, "mean_difference": -0.0133, "mean_absolute_difference_as_percent_of_the_mean_size": 5.7, "mean_absolute_difference_in_changes_between_members_as_percent_of_their_mean_size": 32.4}}}, {"quantity": "the (0/-1) level, in eV above the middle of each method's own gap", "methods_and_checks": ["Plane-wave DFT, of single defects or pairs in free-standing monolayers, in cells of 72 to 252 sites at Γ, with no spin–orbit coupling. Each charge's lowest shape and spin was searched for, and charged cells are corrected to a lone defect. HSE06, r²SCAN+rVV10 and rev-vdW-DF2 are relaxed on their own lattices. The screened hybrid, whose exact exchange follows the sheet's screening, is a single point on HSE06's structure. X_Y is X on a site of Y, v a vacancy, ad an adatom and i an interstitial. The levels missed their lab check, by about 15% of the gap against 12 that were measured on substrates, and ordered those no better than chance. HSE06's type of doping was right in 24 of 26 cases. No formation energy was checked against a measurement."], "members": [{"member": "v_S–v_S", "note": "HSE06's gap is 3.24 eV.", "HSE06": 0.39, "screened hybrid": 0.3, "r²SCAN+rVV10": 0.27, "rev-vdW-DF2": 0.38}, {"member": "O_S–v_S", "note": "HSE06's gap is 3.24 eV.", "HSE06": 0.81, "screened hybrid": 0.74, "r²SCAN+rVV10": 0.67, "rev-vdW-DF2": 0.7}, {"member": "Ga_S–v_S", "note": "HSE06's gap is 3.24 eV.", "HSE06": 0.31, "screened hybrid": 0.29, "r²SCAN+rVV10": 0.26, "rev-vdW-DF2": 0.27}], "agreement": {"margin": 0.1, "all methods": {"on_each_member's_sign": {"agree": 3, "disagree": 0}, "on_each_pair's_order": {"agree": 2, "disagree": 0, "too_close_to_tell": 1}}, "screened hybrid against HSE06": {"on_each_member's_sign": {"agree": 3, "disagree": 0}, "on_each_pair's_order": {"agree": 2, "disagree": 0, "too_close_to_tell": 1}, "mean_difference": -0.06, "mean_absolute_difference_as_percent_of_the_mean_size": 11.9, "mean_absolute_difference_in_changes_between_members_as_percent_of_their_mean_size": 14.0}, "r²SCAN+rVV10 against HSE06": {"on_each_member's_sign": {"agree": 3, "disagree": 0}, "on_each_pair's_order": {"agree": 2, "disagree": 0, "too_close_to_tell": 1}, "mean_difference": -0.103, "mean_absolute_difference_as_percent_of_the_mean_size": 20.5, "mean_absolute_difference_in_changes_between_members_as_percent_of_their_mean_size": 18.0}, "rev-vdW-DF2 against HSE06": {"on_each_member's_sign": {"agree": 3, "disagree": 0}, "on_each_pair's_order": {"agree": 2, "disagree": 0, "too_close_to_tell": 1}, "mean_difference": -0.0533, "mean_absolute_difference_as_percent_of_the_mean_size": 10.6, "mean_absolute_difference_in_changes_between_members_as_percent_of_their_mean_size": 20.0}}}]}